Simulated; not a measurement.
{"formula": "Sc2NiB6", "space_group": "Pbam", "property": "Bader charges", "method": {"name": "r²SCAN, with Bader's analysis of the density", "program": "our DFT code", "known_error": "In our tests on over 100 crystals, our DFT code's and VASP's mean charges of an element differed by 0.01 e in the median, and by about 0.3 e at most, in perchlorates, where our DFT code's match a calculation with all the electrons."}, "notes": ["Sites are numbered by element in the order of the structure's list, and are given only where an element's atoms differ by 0.05 e or more.", "A Bader charge is not an oxidation state: in a salt it's usually smaller, and in an alloy it also counts how the atoms share the space.", "Our own script averages the atoms' charges, and gives any maximum of the density on a bond between two like atoms of a non-metal or metalloid to those atoms.", "Electrons between the atoms, as in an electride, count as an atom's unless the density has a maximum there."], "structure": {"cell": {"a": 8.831, "b": 11.125, "c": 3.353}, "sites": [["Sc", "4g", 0.0555, 0.1291, 0], ["Sc", "4g", 0.1765, 0.4152, 0], ["Ni", "4g", 0.1431, 0.6816, 0], ["B", "4h", 0.0162, 0.2886, 0.5], ["B", "4h", 0.0536, 0.5646, 0.5], ["B", "4h", 0.1024, 0.9729, 0.5], ["B", "4h", 0.135, 0.8189, 0.5], ["B", "4h", 0.203, 0.239, 0.5], ["B", "4h", 0.2499, 0.0804, 0.5]], "relaxed_in": "r²SCAN", "starting_structure": "a calculated one from the Open Quantum Materials Database"}, "values": {"mean_charges_e": {"Sc": 1.64, "Ni": 0.17, "B": -0.58}, "charges_of_unlike_sites_e": {"Sc1": 1.6, "Sc2": 1.69, "B1": -0.56, "B2": -0.46, "B3": -0.74, "B4": -0.56, "B5": -0.54, "B6": -0.6}, "mean_basin_volumes_Å3": {"Sc": 9.1, "Ni": 10.2, "B": 9.0}}, "ground_state": {"method": "r²SCAN", "program": "our DFT code", "energy_above_hull_meV_per_atom": 0, "magnetic_order": "none"}, "run_times": {"this_property": ["Our DFT code, r²SCAN single point with Bader charges (36 atoms, 264 k-points): 36 s on 16 vCPUs (AMD EPYC)."]}}